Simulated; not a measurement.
{"formula": "Tl9GdTe6", "space_group": "I4/m", "property": "magnetic ground state among collinear orders", "method": {"name": "r²SCAN+rVV10", "program": "dft", "known_error": "On compounds whose moments are Gd's in our tests, it told rightly whether a magnet has a net moment or is an antiferromagnet in 74 of 88, and gave a net moment to 14 of the 68 antiferromagnets. Its competing phases and elements may have used one too. Put on one zero, their energies agreed within 0.13 meV per atom in nine of ten, but about one magnetic run in fifty ended in another state."}, "notes": ["The moments are spins alone, and a site's is that within a sphere whose radius is about 0.4 of its atom's shortest bond.", "The values with spin–orbit coupling rest on a further run, with no atom moved and the spins started along c. All the others leave it out.", "Without spin–orbit coupling, a narrow gap in r²SCAN+rVV10 of a compound of Sb, Te, Hg or Tl can be too wide as well as too narrow.", "With spin–orbit coupling a gap in r²SCAN+rVV10 is usually too narrow, so it needn't be nearer the real one than the gap without."], "caution": "Some of these results are doubtful; see the notes after them.", "structure": {"cell": {"a": 8.886, "c": 13.161}, "sites": [["Tl", "2a", 0, 0, 0], ["Tl", "16i", 0.1392, 0.3456, 0.1602], ["Gd", "2b", 0, 0, 0.5], ["Te", "4e", 0, 0, 0.264], ["Te", "8h", 0.1762, 0.6502, 0]], "relaxed_in": "r²SCAN+rVV10", "starting_structure": "a calculated one from the Materials Project"}, "values": {"magnetic_order": "ferromagnetic", "kind_of_order_is_decided_in_this_method": false, "net_moment_μB_per_formula_unit": 7.0, "magnetisation_T": 0.16, "site_moments_μB": {"Gd": 7.03}, "with_spin_orbit": {"sizes_of_spin_moments_μB": {"Gd": 7.0}, "net_spin_moment_μB_per_formula_unit": 6.97}, "without_it_on_the_same_k_points": {"sizes_of_spin_moments_μB": {"Gd": 7.03}, "net_spin_moment_μB_per_formula_unit": 7.0}, "list_of_orders": [{"order": "spins opposed in half of the Gd–Gd pairs at 8.89 Å and half at 9.10 Å", "energy_meV_per_magnetic_atom": -0.3}, {"order": "spins opposed in none of the Gd–Gd pairs at 8.89 Å and all at 9.10 Å", "energy_meV_per_magnetic_atom": 0.0}, {"order": "parallel spins", "energy_meV_per_magnetic_atom": 0}, {"order": "spins opposed in all of the Gd–Gd pairs at 8.89 Å and half at 9.10 Å", "energy_meV_per_magnetic_atom": 0.2}]}, "ground_state": {"method": "r²SCAN+rVV10", "program": "dft", "energy_above_hull_meV_per_atom": 0}, "notes_on_the_results": {"notes": ["By their coarse meshes of k-points, the list's energies can be several meV off.", "The magnetic order is undecided, since the lowest states are too close to rank with confidence. One of them has opposed spins and no net moment, and the values are for another. The spins lie 8.9 Å or more apart and hardly couple, so they would be paramagnetic at all but the lowest temperatures.", "No state is clearly lower than this one, of those found from four collinear starts. The list's distances and energies, per Gd, are from rougher runs with fewer k-points, on the structure relaxed from parallel spins. With the full k-points, and relaxed only where that promised a gain, the best other state lies 0.3 meV per Gd lower. That is so slight that parallel spins are shown by convention."]}}